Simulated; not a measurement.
{"formula": "La2OSeF2", "space_group": "R-3m", "property": "point defect", "of": {"defect": "Se vacancy"}, "method": {"name": "r²SCAN supercell at one k-point, searched from several starting structures in PBEsol, corrected for its size, and set against HSE06's band edges", "program": "VASP 6.6.1, with our DFT code for the band edges and the permittivity, and pydefect 0.10.1 for the correction", "known_error": "Seven anion vacancies' levels were 0.6 eV from measured ones on average; formation energies were 0.5 eV off for Schottky and Frenkel pairs, nearly all in halides, and a like calculation of neutral oxygen vacancies was 0.8 eV off."}, "notes": ["Charges from +2 to 0 were calculated, in a supercell of 84 atoms whose images lie 11.0 Å apart. There, at one mean-value k-point, away from Γ, VASP relaxed six defect structures with PBEsol, and then, with r²SCAN, the best at each charge that the defect held. A relaxation stops, often at its first step in the second functional, once it is predicted to gain under 4 meV more in the first or 8 meV in the second, and that gain is counted. One that runs out of steps may have up to 50 meV left. The size correction (after Kumagai and Oba) uses a static permittivity of 15.7 to 15.9 by axis.", "The remaining notes are on the crystal's structure and ground state.", "The gap in r²SCAN is typically 20 to 30% too narrow, by our tests."], "caution": "Some of these results are doubtful; see the notes after them.", "structure": {"cell": {"a": 4.154, "c": 44.643}, "sites": [["La", "6c", 0, 0, 0.1332], ["La", "6c", 0, 0, 0.2934], ["O", "6c", 0, 0, 0.1862], ["Se", "6c", 0, 0, 0.4207], ["F", "6c", 0, 0, 0.0358], ["F", "6c", 0, 0, 0.348]], "relaxed_in": "r²SCAN", "starting_structure": "a calculated one from the Open Quantum Materials Database"}, "values": {"stable_charges": null, "transition_levels": null, "formation_energy_with_fermi_level_at_valence_band_top_eV": null, "formation_energy_with_fermi_level_in_mid_gap_eV": null}, "ground_state": {"method": "r²SCAN", "program": "our DFT code", "energy_above_hull_meV_per_atom": 16, "magnetic_order": "none"}, "notes_on_the_results": {"notes": ["The band edges are HSE06's, by our DFT code, 3.8 eV apart. Aligned by the mean electrostatic potential, HSE06's valence-band top lies 0.31 eV below r²SCAN's, and its conduction-band bottom 0.37 eV above r²SCAN's, whose gap is 3.08 eV with the supercell's settings. Unless it is said below, a deep level stays put while those edges move, so its depth changes by that edge's shift.", "The defect's levels aren't settled, since at a charge of +1 a run didn't finish or didn't settle.", "The study goes on without counting those runs of the defect, so none of the numbers below is settled. As the Fermi level rises through the gap, the defect's charge goes from +2 to +1, then 0. (+2/+1) lies 2.44 eV above the valence-band top and 1.32 eV below the conduction-band bottom: its electron traps itself on and around one La (one with 7 F and 2 Se neighbours), though it is at the point of spreading. That comes from the closed shell's own orbital, counted from the band edge, which avoids the self-interaction that spreads such a carrier. This level moves with that edge, so HSE06's shift is no part of its depth. In our tests an electron that spreads this far over its neighbours came out up to 1 eV deeper than in HSE06, where that charge often wasn't stable. (+1/0) lies 2.47 eV above the valence-band top and 1.29 eV below the conduction-band bottom.", "At a charge of +2, its 6 nearest La (at first 3.15 to 3.20 Å away) move about 0.15 Å outwards, its 4 nearest F (at first 3.24 to 3.32 Å away) move by up to 0.4 Å inwards, and its 3 nearest O (at first 3.59 Å away) move about 0.1 Å inwards. At a charge of 0, its 6 nearest La (at first 3.15 to 3.20 Å away) move by under 0.05 Å on average, its 4 nearest F (at first 3.24 to 3.32 Å away) move about 0.05 Å inwards, and its 3 nearest O (at first 3.59 Å away) move by under 0.05 Å on average. At a charge of +1 the defect has the trapped electron. 26% of its orbital is on one La, with 47% in all on five more La, up to 6.2 Å away. The first La's 7 bonds to F, of 2.36 to 2.69 Å, change by between −0.07 and +0.25 Å, and its 2 bonds to Se, of 3.22 Å, change by between −0.09 and +0.03 Å. The La moves 0.29 Å relative to those neighbours.", "Formation energy, not settled: 0.64 eV with the Fermi level in mid-gap (−3.12 eV at the valence-band top and 1.79 eV at the conduction-band bottom), under the conditions of growth that favour the defect most, with a chemical potential, counted from the element at 0 K, of −3.22 eV for Se, in equilibrium with solid La₂SeF₄ (structure by analogy), solid La₂O₂Se from the Materials Project, solid LaSe from the Materials Project and solid LaOF from the Materials Project. Under the conditions that favour it least, it costs 2.76 eV more. Where the energy is below zero, the defect would form until it had moved the Fermi level. These energies put the crystal 2 meV per atom above its competing phases of other formulas, which is within the functional's error, so it is taken as level with them, which narrows the chemical potentials' range or fixes them.", "At a charge of +1 the defect can capture a hole from the valence-band top, which frees 2.44 eV. Its luminescence isn't settled, since its levels aren't, so these numbers are only for information. The atoms then move, by 5.4 amu^½ Å in mass-weighted distance, and give 1.56 eV to phonons, so the emission peaks at 0.89 eV. Of that relaxation, 0.39 eV is the correction for the cell's size, mostly for the ions' polarisation beyond it. The motion and its forces are only those within the cell. By the forces that set off that motion, the phonons' mean energy is 34 meV, and so the Huang–Rhys factor is 46. That makes the band 0.54 eV wide at half its height in the cold, and 0.71 eV at 300 K. The two states' parabolas cross 0.13 eV up, which is the classical barrier to capture without light. Any error in HSE06's gap passes into these energies.", "Much of the conduction-band bottom lies on La, whose 4f levels r²SCAN misplaces, so the defect's levels are less sure than usual. No run was made at a negative charge, since the search stops where PBEsol shows no level of the defect's own for more electrons, so such a state isn't ruled out.", "The remaining notes are on the crystal's structure and ground state.", "The crystal lies 16 meV per atom above another structure of this formula, one from OQMD in space group P6_3/m."]}, "run_times": {"this_property": ["Our DFT code, r²SCAN single point (12 atoms, 49 k-points): 5 s on 4 vCPUs (AMD EPYC).", "Our DFT code, HSE06 single point with band energies (12 atoms, 25 k-points, bands at 3 k-points): 45 s on 16 vCPUs (AMD EPYC).", "Our DFT code, r²SCAN single point with band energies (12 atoms, 100 k-points, bands at 4 k-points): 11 s on 4 vCPUs (AMD EPYC).", "Our DFT code, r²SCAN DFPT Γ-point phonons, permittivity and Born charges with their ground state (12 atoms, 49 k-points, further k-points of its own for the field's response): 29 s on 16 vCPUs (AMD EPYC).", "pydefect, finite-size charge corrections, 10 runs: 2 to 3 s each on 4 vCPUs, summing to 22 s.", "Its runs, timed or not, include those on the perfect crystal, and any on an element, but not those behind its hull of competing phases."]}}